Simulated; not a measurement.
{"formula": "Y3In5", "space_group": "Cmmm", "property": "orbital make-up of the electronic states", "method": {"name": "r²SCAN, with Löwdin's projections of the states", "program": "our DFT code", "known_error": "In our tests on 61 crystals, our DFT code and VASP agreed within 0.05 eV on a centre and 1 point on a share nine times in ten, but another choice of orbitals often changes a share by 10 to 60% of itself, and typically moves a centre by 0.1 eV, or by 0.3 for an early metal's d and 0.7 for a metal's p."}, "notes": ["Our DFT code projects the states on free atoms' orbitals, made orthogonal by Löwdin's method, and our own script averages over energy, so counts and shares are approximate.", "A shell's centre is the mean energy of the middle 80% of its filled states, over all its element's atoms, and its marks are the means around their 10% and 90% points. Its count includes its share of the bonds, so a formally empty shell has one too.", "Energies are from the Fermi level, and states are counted down to −17 eV. A shell may have gaps between its marks, so its centre is a mean and needn't be a level. Weight in a distant band can pull a mark far out, and the centre too.", "Densities of states are of both spins, and are converged to about 5%, except beside narrow peaks and in dips. Those at the Fermi level are averaged over about 0.1 eV, so beside a steep edge they take in its tail.", "The rest of the states lies in shells that aren't named, such as most elements' outer s, or in no orbital, as between the atoms. Most metals' empty p shells aren't projected on, so their neighbours' counts and shares take in part of that weight.", "The d shell of Y is wide enough to take in part of the neighbours' states, so its weight in the filled states and at the Fermi level can be too high.", "These states are calculated without spin–orbit coupling, which would split In 5p."], "caution": "The crystal's structure or ground state is in some doubt; see the notes after the results.", "structure": {"cell": {"a": 9.139, "b": 9.472, "c": 4.737}, "sites": [["Y", "2a", 0, 0, 0], ["Y", "4j", 0, 0.274, 0.5], ["In", "2b", 0.5, 0, 0], ["In", "4e", 0.25, 0.25, 0], ["In", "4h", 0.2341, 0, 0.5]], "relaxed_in": "r²SCAN", "starting_structure": "a calculated one from the Alexandria database"}, "values": {"filled_shells": {"Y 4d": {"electrons_per_atom": 2.2, "centre_eV": -1.97, "lower_mark_eV": -5.6, "upper_mark_eV": -0.3}, "In 5s": {"electrons_per_atom": 1.1, "centre_eV": -5.55, "lower_mark_eV": -7.9, "upper_mark_eV": -2.4}, "In 5p": {"electrons_per_atom": 2.1, "centre_eV": -2.58, "lower_mark_eV": -6.5, "upper_mark_eV": -0.6}}, "states_at_the_fermi_level_per_eV_per_atom": 0.44, "mean_states_per_eV_per_atom_in_ranges_from_the_fermi_level": {"−1.5 to 0 eV": 0.57, "−0.3 to 0 eV": 0.45, "0 to 0.3 eV": 0.51, "0 to 1.5 eV": 0.55}, "shares_at_the_fermi_level_percent": {"Y 4d": 54, "In 5p": 35, "In 5s": 8, "the rest": 4}, "states_at_the_fermi_level_per_eV_per_atom_of_its_element": {"Y 4d": 0.64, "In 5s": 0.056, "In 5p": 0.25}}, "ground_state": {"method": "r²SCAN", "program": "our DFT code", "energy_above_hull_meV_per_atom": 64, "magnetic_order": "none"}, "notes_on_the_results": {"notes": ["Within 1.5 eV of the Fermi level the density of states, per eV and atom and averaged over about 0.1 eV, is highest (0.79) at +0.65 eV. Within 1.5 eV of the Fermi level it is lowest (0.41) at +1.35 eV.", "The remaining notes are on the crystal's structure and ground state.", "The crystal lies 64 meV per atom above another structure of this formula, one from the Materials Project in space group Pnma."]}, "run_times": {"this_property": ["Our DFT code, r²SCAN single point with density of states (8 atoms, 288 k-points, 1,400-point k-mesh for the density of states): 27 s on 16 vCPUs (Intel Xeon)."]}}